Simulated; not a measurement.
{"formula": "GdCoSnH2", "space_group": "P6_3/mmc", "property": "magnetic ground state among collinear orders", "method": {"name": "r²SCAN", "program": "dft", "known_error": "On metals of V to Ni other than oxides and halides in our tests, it told rightly whether a magnet has a net moment or is an antiferromagnet in 82 of 96, made strong magnets' net moments 14% too large on average, and gave moments to 13 of 22 that have no magnetic order. Its competing phases and elements may have used any of our builds. Put on one zero, their energies agreed within 0.13 meV per atom in nine of ten, but about one magnetic run in fifty ended in another state."}, "notes": ["The moments are spins alone, and a site's is that within a sphere whose radius is about 0.4 of its atom's shortest bond.", "The values with spin–orbit coupling rest on a further run, with no atom moved and the spins started along c. All the others leave it out.", "In our tests r²SCAN made most magnetic metals' net moments too large, a few by over half. A weak moment can be several times too large, and even a large one may not be real.", "r²SCAN puts the magnetic metals Cr, Fe and Co too low in energy beside many of their compounds, so this crystal's energy above the hull may be too high."], "caution": "Some of these results are doubtful; see the notes after them.", "values": {"magnetic_order": "ferromagnetic", "kind_of_order_is_decided_in_this_method": true, "net_moment_μB_per_formula_unit": 7.72, "magnetisation_T": 1.34, "site_moments_μB": {"Gd": 6.98, "Co": 0.43}, "spin_polarisation_at_fermi_level_percent": -24, "with_spin_orbit": {"sizes_of_spin_moments_μB": {"Gd": 6.95, "Co": 0.41}, "net_spin_moment_μB_per_formula_unit": 7.69}, "without_it_on_the_same_k_points": {"sizes_of_spin_moments_μB": {"Gd": 6.98, "Co": 0.41}, "net_spin_moment_μB_per_formula_unit": 7.72}, "list_of_orders": [{"order": "parallel spins", "energy_meV_per_magnetic_atom": 0}, {"order": "spins opposed in none of the Co–Co pairs at 4.31 Å, all of the Gd–Gd pairs at 4.18 Å, none at 4.31 Å and half of the Co–Gd pairs at 3.25 Å", "energy_meV_per_magnetic_atom": 7.9}, {"order": "spins opposed in none of the Gd–Gd pairs at 4.18 Å and 2/3 at 4.31 Å (0.1 μB on Co)", "energy_meV_per_magnetic_atom": 19.7}, {"order": "Co opposed to Gd (spins opposed in none of the Co–Co pairs at 4.31 Å, none of the Gd–Gd pairs at 4.18 Å, none at 4.31 Å and all of the Co–Gd pairs at 3.25 Å)", "energy_meV_per_magnetic_atom": 30}]}, "structure": {"cell": {"a": 4.31, "c": 8.364}, "sites": [["Gd", "2a", 0, 0, 0], ["Co", "2c", "1/3", "2/3", 0.25], ["Sn", "2d", "1/3", "2/3", 0.75], ["H", "4f", "1/3", "2/3", 0.0615]], "relaxed_in": "r²SCAN", "starting_structure": "a calculated one, made by putting other elements into a structure from the Materials Project or the Crystallography Open Database and relaxing it with the learned potential PET-OMat"}, "ground_state": {"method": "r²SCAN", "program": "dft", "energy_above_hull_meV_per_atom": 72}, "notes_on_the_results": {"notes": ["By their coarse meshes of k-points, the list's energies can be several meV off.", "The polarisation is averaged over about 0.1 eV, and is negative since it favours the minority spin.", "This is the lowest state found from nine collinear starts. The list's distances and energies, per Gd, are from rougher runs with fewer k-points, on the structure relaxed from parallel spins. With the two compared states relaxed and with the full k-points, the best other state lies 8.3 meV per Gd higher. The list leaves out further states, from +24 up."]}}